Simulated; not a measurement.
{"formula": "Y2C2Te", "space_group": "C2/c", "property": "optical response and colour of a metal", "method": {"name": "r²SCAN", "program": "dft", "known_error": "In our tests on 21 metals, its reflectance near 633 nm missed the measured one by 4 percentage points in the median, but by 19 to 28 in copper, TiN and AuAl₂, and in an earlier test by 38 in VN."}, "notes": ["The spectrum is that of independent particles, without local fields or spin–orbit coupling. The free electrons' damping isn't calculated, but taken as 0.1 eV. The transitions between bands are smeared by 0.1 eV, and their lifetimes, which would smooth peaks and dips, are left out.", "A reflectance is a flat surface's at normal incidence, and the colour is that of its mirror reflection in daylight. They and ε are means over polarisations. The film is free-standing and has that mean ε, and the sunlight is AM1.5G. The sphere is far smaller than the wavelength, and a value for a range is a mean over photon energy. The dip is the lowest clear local minimum from 390 to 750 nm, and its place is only rough.", "The lowest plasmon is taken as the first energy at which ε₁ rises through zero with an ε₂ under 2, or under 5 if that zero is sharp. The strongest peak of energy loss can lie far higher. Over 8 eV ε₁ often grazes zero, so the plasmon can be many eV wide, and another zero could have counted. Its energy hasn't been tested against measurement."], "structure": {"cell": {"a": 14.152, "b": 4.143, "c": 7.04, "beta": 101.73}, "sites": [["Y", "8f", 0.1528, 0.1825, 0.1396], ["C", "8f", 0.2302, 0.3732, 0.5363], ["Te", "4e", 0, 0.7086, 0.25]], "relaxed_in": "r²SCAN", "starting_structure": "a calculated one from the Alexandria database"}, "values": {"unscreened_plasma_energy_of_free_electrons_eV": 1.79, "least_unscreened_plasma_energy_over_polarisations_eV": 1.06, "polarisation_of_plasmon_and_onset": "in the direction in which the crystal conducts best", "lowest_plasmon_eV": 15.46, "interband_onset_eV": null, "reflectance_percent": {"450 nm": 28, "550 nm": 30, "633 nm": 37, "650 nm": 39}, "permittivity_at_633_nm": {"ε1": 3.9, "ε2": 4.3}, "dip_in_reflectance": {"wavelength_nm": 510, "reflectance_percent": 27}, "interband_ε2": {"0.5 eV": 27, "0.75 eV": 37, "1 eV": 24, "1.25 eV": 10, "1.5 eV": 7.1, "2 eV": 4.3, "3 eV": 6.8, "5 eV": 7.1}, "colour_CIELAB": {"L*": 62, "a*": 7, "b*": 4, "C*": 8}, "sunlight_absorbed_by_an_opaque_piece_percent": 58, "daylight_through_a_10_nm_film_percent": 60, "width_of_hyperbolic_range_eV": 0.83, "absorption_of_a_small_sphere_in_water_um2_per_um3": {"400 to 700 nm": 18, "700 to 1350 nm": 6.8}, "mean_interband_ε2_from_800_to_2500_nm": 22}, "ground_state": {"method": "r²SCAN", "program": "dft", "energy_above_hull_meV_per_atom": 29, "magnetic_order": "none"}, "notes_on_the_results": {"notes": ["The free electrons' plasma energy is 1.79 eV (2.1 nearly perpendicular to the ab plane, 2.0 along b and 1.1 at 3° from a). The plasmon is given for light polarised in the direction in which the crystal conducts best. That polarisation's ε₁ first rises through zero at 0.43 eV, but with an ε₂ of 26 that is too damped to count as a plasmon. The lowest zero that is sharp, or has little loss, is the plasmon at 15.46 eV.", "Up to 8 eV, the mean ε₂ of the transitions between bands has local peaks of 38 at 0.8 eV and 8.8 at 3.6 eV. For light polarised in the direction in which the crystal conducts best, the ε₂ of the transitions between bands is already over 1 at 0.3 eV, the lowest energy that is looked at, so no onset is given. A clear window, in which it stays under 1 just above the plasmon, is looked for only where the plasmon lies under 5 eV.", "At 633 nm, by axis, ε is −3.4 + 3.6i along b, 3.1 + 5.5i at 4° from c and 12 + 4.0i nearly perpendicular to the bc plane. Depending on the polarisation, the reflectance runs from 25 to 54%, a contrast of 29 points.", "Between 0.5 and 5 eV, a small sphere of it in water absorbs with its most prominent peak at 1.97 eV, where its cross-section for each volume is 26 μm² per μm³ and ε is −3.3 + 3.6i for the polarisation that absorbs most. By 5 eV that cross-section has risen further, to 48. The sphere's plasmon needs ε₁ near −3.5 and a small ε₂.", "From 1.11 eV to 1.94 eV the crystal is hyperbolic: ε₁ is negative for one polarisation and positive for another, and in both larger in size than ε₂. The loss matters least at 1.60 eV, where ε is −11 + 6.5i along b and 12 + 3.0i nearly perpendicular to the bc plane. Its lower end is set by the negative ε₁, and just beyond it ε is −32 + 33i along b. Its upper end is set by the negative ε₁, and just beyond it ε is −3.6 + 3.6i along b.", "The remaining notes are on the crystal's structure and ground state.", "The crystal lies 29 meV per atom above another structure of this formula, one from our own calculations in space group Cmcm."]}, "run_times": {"this_property": ["r²SCAN single point with independent-particle optics (10 atoms, 288 k-points, 79 empty bands, k·p interpolation between the k-points): 25 min on 4 vCPUs (AMD EPYC)."]}}